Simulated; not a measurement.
{"formula": "PdS", "space_group": "P4_2/m", "property": "surface energy and band edges", "of": {"face": "(1 0 0)", "terminations": ["Pd, with 2 S at 0.42 Å beneath it as cut", "2 S, with Pd at 1.04 Å beneath it as cut"]}, "method": {"name": "r²SCAN on a slab", "program": "dft"}, "notes": ["The cut breaks 14.0 Pd–S (2.36 Å) bonds per nm², for the two new faces together.", "The slab's two sides differ, so its energy and stress are their means, and any pair of numbers is in the order of the terminations.", "The slab is bare and stoichiometric. A learned potential (PET-OMat) chose its cut."], "caution": "Some of these results are doubtful; see the notes after them.", "values": {"mean_surface_energy_J_per_m2": null, "ionisation_energy_eV": null, "electron_affinity_eV": null}, "structure": {"cell": {"a": 6.474, "c": 6.636}, "sites": [["Pd", "2c", 0, 0.5, 0], ["Pd", "2e", 0, 0, 0.25], ["Pd", "4j", 0.468, 0.2574, 0], ["S", "8k", 0.193, 0.308, 0.2287]], "relaxed_in": "r²SCAN", "starting_structure": "a measured one from the Crystallography Open Database", "slab": {"atoms": 48, "thickness_A": 19.4, "surface_cell": {"a": 6.47, "b": 6.64, "gamma": 90.0}}}, "ground_state": {"method": "r²SCAN", "program": "dft", "energy_above_hull_meV_per_atom": 0, "magnetic_order": "none"}, "notes_on_the_results": {"notes": ["As cut, the slab seems to have an electric field inside, from a polar cut or from charge that passes between its sides, and it wasn't relaxed. Another termination of this face needn't have one. Such a field tilts a slab's levels, and makes its energy depend on its thickness. So its figures are unreliable, and none is given as a value.", "The remaining notes are on the crystal's structure and ground state.", "In r²SCAN, a gap as narrow as this crystal's is often half the real one, or less."], "on_the_method": {"known_error": "None applies, since it gives no value."}}, "run_times": {"this_property": ["The learned potential PET-OMat, first guess at the structure, which DFT may not use (16 atoms): 13 s on 4 vCPUs (AMD EPYC).", "The learned potential PET-OMat, screening and relaxations of candidate slabs, 4 runs: from 76 s (at most 128 atoms, 1 face) to 8.9 min (at most 128 atoms, 13 faces) on 16 vCPUs, summing to 15 min.", "r²SCAN relaxation in a fixed cell, 7 runs (cell with vacuum): from 2.0 min (32 atoms, 16 k-points, 4 steps) to 14 min (96 atoms, 6 k-points, 6 steps) on 16 vCPUs, summing to 41 min.", "r²SCAN single point, 15 runs: from 23 s (48 atoms, 6 k-points, cell with vacuum) to 8.0 min (80 atoms, 20 k-points, cell with vacuum) on 16 vCPUs, summing to 37 min.", "r²SCAN single point, 2 runs (16 atoms): 23 s (150 k-points) and 30 s (160 k-points) on 4 vCPUs (AMD EPYC).", "r²SCAN single point with band energies, 2 runs (cell with vacuum): 7.3 min (80 atoms, 20 k-points, bands at 17 k-points) and 10 min (96 atoms, 12 k-points, bands at 14 k-points) on 16 vCPUs (AMD EPYC).", "r²SCAN single point with band energies, 2 runs (16 atoms, bands at 1 k-point): 10 s (54 k-points) and 15 s (5×5×5 k-mesh) on 4 vCPUs (AMD EPYC).", "HSE06 single point with band energies (16 atoms, 54 k-points, bands at 4 k-points): 1.7 min on 16 vCPUs (Intel Xeon).", "HSE06 single point, 3 runs: from 50 s (16 atoms, 54 k-points) to 2.0 h (48 atoms, 6 k-points, cell with vacuum) on 16 vCPUs (AMD EPYC), summing to 2.3 h.", "HSE06 single point (64 atoms, 4 k-points, cell with vacuum): 2.1 h on 32 vCPUs (AMD EPYC).", "Together these used 134 vCPU-hours.", "These runs were for 4 cuts of its faces together."]}}